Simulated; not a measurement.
{"formula": "YRh2Si2", "space_group": "I4/mmm", "property": "surface energy and work function", "of": {"face": "(1 0 3)", "termination": "Rh, with Si at 0.30 Å beneath it as cut"}, "method": {"name": "r²SCAN on a slab", "program": "dft", "known_error": "In our r²SCAN tests, work functions were 0.2 eV too low on average and up to 0.7 (37 faces of 16 crystals), and five elements' mean surface energies within 21% of measurement; compounds' are untested."}, "notes": ["The surface stress is rough: in our test on one face of a metal, it went from 0.8 to 1.9 N/m with the mesh and the thickness.", "The slab is bare and stoichiometric. A learned potential (PET-OMat) chose its cut and starting positions, from which r²SCAN relaxed it. A reconstruction may have been missed, and no other thickness was tried."], "structure": {"cell": {"a": 4.039, "c": 9.961}, "sites": [["Y", "2a", 0, 0, 0], ["Rh", "4d", 0, 0.5, 0.25], ["Si", "4e", 0, 0, 0.3774]], "relaxed_in": "r²SCAN", "starting_structure": "a calculated one from the Materials Project", "slab": {"atoms": 30, "thickness_A": 15.4, "surface_cell": {"a": 4.04, "b": 8.1, "gamma": 104.4}}}, "values": {"surface_energy_J_per_m2": 1.73, "work_function_eV": 4.2, "tensile_surface_stress_averaged_over_directions_N_per_m": 0.2, "outer_atoms_move_out_from_slab_middle_A": {"Rh": -0.22}}, "ground_state": {"method": "r²SCAN", "program": "dft", "energy_above_hull_meV_per_atom": 0, "magnetic_order": "none"}, "notes_on_the_results": {"notes": ["The cut breaks 18.9 Y–Rh (3.21 Å), 12.6 Y–Si (3.11 Å), 6.3 Rh–Rh (2.86 Å), 6.3 Rh–Si (2.39 Å) and 3.2 Si–Si (2.44 Å) bonds per nm², for the two new faces together."]}, "run_times": {"this_property": ["The learned potential PET-OMat, first guess at the structure, which DFT may not use (5 atoms): 10 s on 4 vCPUs (AMD EPYC).", "The learned potential PET-OMat, screening and relaxations of candidate slabs, 3 runs (at most 112 atoms): from 33 s (1 face) to 96 s (13 faces) on 16 vCPUs, summing to 2.8 min.", "r²SCAN relaxation in a fixed cell, 5 runs (cell with vacuum): from 11 s (15 atoms, 81 k-points, 5 steps) to 49 s (40 atoms, 36 k-points, 7 steps) on 16 vCPUs (AMD EPYC), summing to 2.9 min.", "r²SCAN single point, 4 runs: from 18 s (5 atoms, 14×14×14 k-mesh) to 81 s (5 atoms, 2,548 k-points) on 4 vCPUs (AMD EPYC), summing to 3.0 min.", "r²SCAN single point, 6 runs: from 14 s (10 atoms, 1,512 k-points) to 93 s (20 atoms, 196 k-points, cell with vacuum) on 16 vCPUs, summing to 4.2 min.", "Together these used 2.9 vCPU-hours.", "These runs were for 5 cuts of its faces together."]}}